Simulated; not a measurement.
{"title": "H* + H* → H₂(g), at neighbouring atoms of two dimers in one row (Ge–H and Ge–H) on Ge(001)-2×1", "sort": "recombinative desorption", "process": "epitaxy on Ge from the vapour, or its doping, pretreatment or contamination", "equation": "H* + H* → H₂(g)", "surface": "Ge(001)-2×1: rows of dimers, eight to a cell. It is clean but for the reacting site. The site is neighbouring atoms of two dimers in one row (Ge and Ge), which each bear H. In the equation, * marks a group on the surface.", "series": [{"series": "recombinative desorption, as the crystal changes (reaction: H* + H* → H₂(g); face: (001)-2×1; cover of the other sites: none; site: neighbouring atoms of two dimers in one row)", "what_changes": "the crystal", "here": "Ge, at neighbouring atoms of two dimers in one row (Ge–H and Ge–H)"}, {"series": "recombinative desorption, as the site changes (reaction: H* + H* → H₂(g); crystal: Ge; face: (001)-2×1; cover of the other sites: none)", "what_changes": "the site", "here": "at neighbouring atoms of two dimers in one row (Ge–H and Ge–H)"}, {"series": "recombinative desorption, as the reaction changes (crystal: Ge; face: (001)-2×1; cover of the other sites: none; site: neighbouring atoms of two dimers in one row)", "what_changes": "the reaction", "here": "H* + H* → H₂(g), at neighbouring atoms of two dimers in one row (Ge–H and Ge–H)"}, {"series": "recombinative desorption, as the crystal changes (reaction: H* + H* → H₂(g); face: (001)-2×1; cover of the other sites: none; strain: that of growth on Ge; at neighbouring atoms of two dimers in one row (Ge–H and Ge–H))", "what_changes": "the crystal", "here": "Ge"}, {"series": "recombinative desorption, as the cover of the other sites changes (reaction: H* + H* → H₂(g); crystal: Ge; face: (001)-2×1; at neighbouring atoms of two dimers in one row (Ge–H and Ge–H))", "what_changes": "the cover of the other sites", "here": "none"}, {"series": "recombinative desorption, as the site's atoms change (reaction: H* + H* → H₂(g); crystal: Ge; face: (001)-2×1; cover of the other sites: none; site: neighbouring atoms of two dimers in one row)", "what_changes": "the site's atoms", "here": "at neighbouring atoms of two dimers in one row (Ge–H and Ge–H)"}, {"series": "recombinative desorption, as the strain changes (reaction: H* + H* → H₂(g); crystal: Ge; face: (001)-2×1; cover of the other sites: none; at neighbouring atoms of two dimers in one row (Ge–H and Ge–H))", "what_changes": "the strain", "here": "none"}, {"series": "recombinative desorption, as the top layers change (reaction: H* + H* → H₂(g); crystal: Ge; face: (001)-2×1; cover of the other sites: none; site: neighbouring atoms of two dimers in one row)", "what_changes": "the top layers", "here": "the crystal's own, at neighbouring atoms of two dimers in one row (Ge–H and Ge–H)"}, {"series": "recombinative desorption, as a guest atom changes (reaction: H* + H* → H₂(g); crystal: Ge; face: (001)-2×1; cover of the other sites: none; at neighbouring atoms of two dimers in one row (Ge–H and Ge–H))", "what_changes": "a guest atom", "here": "none"}], "method": {"slab": "The slab has 7 atomic layers, and was built at the bulk's r²SCAN+rVV10 lattice constants. Its lowest two layers are held, as is the underside's ending of H. The top's reconstruction and cover were chosen, and weren't tested against others. For this record DFT relaxed all but the 64 held atoms of the slab's 146 (Ge₁₁₂H₃₄), in a periodic cell of 16.00 by 16.00 Å at 90° (2.56 nm²) that is 25 Å high.", "dft": "Plane-wave PAW DFT in our DFT code, with a cutoff of 510 eV (around which the plane waves fade out), the single k-point (0.25, 0.25), Gaussian smearing of 0.02 eV and a dipole correction. Each gas is one molecule in a box, at the same cutoff. Structures were converged on r²SCAN+rVV10's own forces, to 0.03 eV/Å unless a doubt says otherwise, by our optimiser, in which a learned potential only chooses the next point. Each energy is then a single point with a search for lower electronic states, magnetic ones included. The values in HSE06-D3(BJ), rev-vdW-DF2 and RPBE are such single points on r²SCAN+rVV10's structures, and not those methods' own minima or saddles. RPBE has no dispersion term, so can put a state that dispersion binds, as it does a large adsorbed molecule, far too high.", "search": "Paths were searched with the potential PET-MAD (PET-MAD-S 1.6, learned from r²SCAN without spin), with D3(BJ) added. From 1 choice of reacting atoms it relaxed 96 poses with the bonds half made, tried to climb from 2 of them to saddles, and drove the bonds from 10 other starts, and found 12 paths, repeats included. 2 of the lowest paths were then tried in DFT. The record gives one that runs downhill from the gas if there is one, and otherwise the lowest, preferring those without side reactions. Each saddle has a negative curvature in DFT, and was followed down on both sides. A lower path, or another reaction altogether, may exist.", "zero_point_terms": "They are harmonic, from the vibrations of 9 atoms at and around the reacting bonds, with all the others held. Each is for r²SCAN+rVV10's own states, and needn't suit a method whose value is between others."}, "known_errors": ["This sort of step missed our check against measurements. Against 6 measured barriers to the desorption of H₂ from Si, Ge and diamond, and of HCl and HBr from Ge, with zero-point terms added and the lowest of our mechanisms for each, r²SCAN+rVV10 was off by 0.33 eV on average (15% of their mean size), and too high in 4. On the same structures the error was 0.34 eV (15%) in HSE06-D3(BJ), 0.43 eV (19%) in rev-vdW-DF2, 0.49 eV (21%) in RPBE. Of 8 differences over 0.3 eV between those cases, r²SCAN+rVV10 had the right sign in 8, and was off by 0.63 eV (39%) on average. Most of the references rest on desorption peaks with an assumed prefactor, and are uncertain by about 15%. The largest misses, on diamond, are each for one mechanism. ", "In 94 random steps of this kind, a second search with two to four times the tries found a path more than 0.1 eV lower, or one with no barrier, in 6, where barriers averaged 1.0 eV. Six slower ones hadn't ended, and neither search can find a mechanism that wasn't among its routes.", "On our structures, mostly of non-metals, VASP's single points repeated 133 of r²SCAN+rVV10's barriers to 0.008 eV on average (1% of their mean size), and 159 reaction energies to 0.012 eV (1%). A finer k-mesh moved such values by under 0.01 eV on average (under 1%), and by 0.17 eV at most.", "Energies are electronic ones, extrapolated to no smearing, with no zero-point, thermal or entropy terms and no spin–orbit coupling. They hold for this slab and coverage, and the slab's size wasn't varied for this case."], "reacting_bonds": {"site_and_mechanism": "the two groups join and leave", "bonds_to_form": ["H145–H146"], "bonds_to_break": ["Ge11–H145", "Ge15–H146"]}, "outcome": "One saddle was found on the path.", "values": [{"quantity": "barrier", "definition": "The energy of the saddle less that of the surface before the step.", "eV": {"r²SCAN+rVV10": 1.53, "HSE06-D3(BJ)": 1.61, "rev-vdW-DF2": 1.26, "RPBE": 1.3}, "agreement": "The slab's 3 methods with dispersion span 0.35 eV, or 23% of r²SCAN+rVV10's value.", "zero_point_term_to_add_eV": {"r²SCAN+rVV10": -0.11}}, {"quantity": "reverse barrier", "definition": "The energy of the saddle less that of the path's end.", "eV": {"r²SCAN+rVV10": 0.58, "HSE06-D3(BJ)": 0.75, "rev-vdW-DF2": 0.69, "RPBE": 0.81}, "agreement": "The slab's 3 methods with dispersion span 0.17 eV, or 29% of r²SCAN+rVV10's value.", "zero_point_term_to_add_eV": {"r²SCAN+rVV10": -0.03}}, {"quantity": "reaction energy", "definition": "The energy of the products apart less that of the surface before the step. It's negative where the step releases energy. The surface after is the lowest of 3 relaxed forms.", "eV": {"r²SCAN+rVV10": 1.01, "HSE06-D3(BJ)": 0.96, "rev-vdW-DF2": 0.63, "RPBE": 0.47}, "agreement": "The slab's 3 methods with dispersion agree on the sign, and span 0.38 eV, or 38% of r²SCAN+rVV10's value. RPBE, without dispersion, has the same sign as r²SCAN+rVV10.", "zero_point_term_to_add_eV": {"r²SCAN+rVV10": -0.13}}, {"quantity": "reaction energy before anything leaves", "definition": "The energy of the path's end less that of the surface before the step.", "eV": {"r²SCAN+rVV10": 0.95, "HSE06-D3(BJ)": 0.86, "rev-vdW-DF2": 0.57, "RPBE": 0.49}, "agreement": "The slab's 3 methods with dispersion agree on the sign, and span 0.38 eV, or 40% of r²SCAN+rVV10's value. RPBE, without dispersion, has the same sign as r²SCAN+rVV10.", "zero_point_term_to_add_eV": {"r²SCAN+rVV10": -0.08}}, {"quantity": "desorption energy of what leaves", "definition": "The energy of the products apart less that of the path's end. It includes the surface's relaxation afterwards, and no barrier to it was searched for.", "eV": {"r²SCAN+rVV10": 0.06, "HSE06-D3(BJ)": 0.1, "rev-vdW-DF2": 0.06, "RPBE": -0.02}, "agreement": "The slab's 3 methods with dispersion agree on the sign, and span 0.04 eV.", "zero_point_term_to_add_eV": {"r²SCAN+rVV10": -0.05}}], "rate_constants": {"about": "log₁₀ of rates in s⁻¹ over one saddle at one site, by harmonic transition-state theory. Each takes its method's energies, and r²SCAN+rVV10's quantum vibrations of the atoms that the zero-point terms cover, with those under 50 cm⁻¹ raised to that. The spread is that of the methods with dispersion. It isn't the whole error, since tunnelling, other paths, anharmonic motion and the other atoms' entropy are left out. None is given where a barrier is too low for the theory, or from a molecule that the method binds by under 3kT. They haven't been checked against measurements, and aren't rates of growth or etching.", "tables": [{"of": "From the surface before the step over the saddle.", "rates": [{"celsius": 300, "log10_per_second": {"r²SCAN+rVV10": 0.6, "HSE06-D3(BJ)": -0.1, "rev-vdW-DF2": 3.0, "RPBE": 2.6}, "spread_in_decades": 3.1}, {"celsius": 400, "log10_per_second": {"r²SCAN+rVV10": 2.5, "HSE06-D3(BJ)": 1.9, "rev-vdW-DF2": 4.5, "RPBE": 4.2}, "spread_in_decades": 2.6}, {"celsius": 500, "log10_per_second": {"r²SCAN+rVV10": 3.9, "HSE06-D3(BJ)": 3.4, "rev-vdW-DF2": 5.7, "RPBE": 5.4}, "spread_in_decades": 2.3}]}]}, "states": {"about": "All of these are r²SCAN+rVV10's, unless a key names another method. An atom's number is its place in the cell, and a bonded neighbour is any atom within about 1.3 times the sum of the covalent radii, which at a saddle can be a mere contact. Energies count from the surface before the step, with any arriving gas far away. An imaginary wavenumber is from DFT's curvature along a direction that the optimiser's model gave, so its size is a lower limit. Stiff vibrations are the harmonic ones above 1300 cm⁻¹, of the atoms around the reacting bonds alone. Bader's charges are left out where their basins were doubtful, and on a slab with covalent bonds between like atoms, where their signs can mislead. Löwdin's are on another scale, and are too positive by the electrons that their orbitals miss, as their mean shows. A slab's gap and edges are those of the whole thin slab at its k-points, surface states and underside included, so they aren't the material's own. Those points omit Γ, so they can overstate even the slab's gap, and serve only to compare states. Where a molecule has no bound empty level, its LUMO is a state of its box. The dipole is the whole cell's, and is positive where its positive end is on top.", "in_order": [{"state": "the surface before the step", "is": "a minimum", "energy_eV": 0.0, "lengths_Å": {"H145–H146": 4.05, "Ge11–H145": 1.54, "Ge15–H146": 1.54}, "stiff_vibrations_per_cm": [2024, 2054], "bonded_neighbours_Å": {"Ge11": "H145 1.54, Ge27 2.45, Ge23 2.46, Ge12 2.58", "Ge15": "H146 1.54, Ge31 2.45, Ge27 2.45, Ge16 2.50", "H145": "Ge11 1.54", "H146": "Ge15 1.54"}, "loewdin_charges_e": {"Ge11": 0.07, "Ge15": 0.1, "H145": -0.03, "H146": -0.01, "mean of all atoms": 0.03}, "gap_eV": {"r²SCAN+rVV10": 0.73, "HSE06-D3(BJ)": 1.07}, "band_edges_from_the_vacuum_eV": {"r²SCAN+rVV10": {"highest_filled": -5.13, "lowest_empty": -4.4}, "HSE06-D3(BJ)": {"highest_filled": -5.22, "lowest_empty": -4.15}}, "dipole_e_Å": -0.09}, {"state": "the path's start", "is": "a minimum", "energy_eV": 0.0, "lengths_Å": {"H145–H146": 4.04, "Ge11–H145": 1.54, "Ge15–H146": 1.54}}, {"state": "the saddle", "is": "a saddle", "energy_eV": 1.53, "lengths_Å": {"H145–H146": 1.06, "Ge11–H145": 1.81, "Ge15–H146": 1.83}, "angles_deg": {"Ge11–H145–H146": 131, "Ge15–H146–H145": 136}, "imaginary_wavenumber_per_cm": 1032, "bonded_neighbours_Å": {"Ge11": "H145 1.81, Ge27 2.43, Ge23 2.53, Ge12 2.59", "Ge15": "H146 1.83, Ge27 2.44, Ge16 2.50, Ge31 2.53", "H145": "Ge11 1.81", "H146": "Ge15 1.83"}, "loewdin_charges_e": {"Ge11": 0.08, "Ge15": 0.0, "H145": -0.02, "H146": 0.03, "mean of all atoms": 0.03}, "gap_eV": {"r²SCAN+rVV10": 0.75, "HSE06-D3(BJ)": 1.1}, "dipole_e_Å": -0.09}, {"state": "the path's end", "is": "a minimum", "energy_eV": 0.95, "lengths_Å": {"H145–H146": 0.75, "Ge11–H145": 2.97, "Ge15–H146": 4.07}, "stiff_vibrations_per_cm": [4362], "bonded_neighbours_Å": {"Ge11": "Ge23 2.44, Ge27 2.45, Ge12 2.54", "Ge15": "Ge27 2.53, Ge31 2.53, Ge16 2.53", "H145": "H146 0.75", "H146": "H145 0.75"}, "loewdin_charges_e": {"Ge11": 0.21, "Ge15": -0.1, "H145": 0.05, "H146": 0.04, "mean of all atoms": 0.03}, "gap_eV": {"r²SCAN+rVV10": 0.73, "HSE06-D3(BJ)": 1.08}, "dipole_e_Å": -0.07}, {"state": "the surface after the step", "is": "a minimum", "bonded_neighbours_Å": {"Ge11": "Ge27 2.44, Ge23 2.44, Ge12 2.53", "Ge15": "Ge27 2.53, Ge31 2.53, Ge16 2.53"}, "loewdin_charges_e": {"Ge11": 0.2, "Ge15": -0.09, "mean of all atoms": 0.03}, "gap_eV": {"r²SCAN+rVV10": 0.72, "HSE06-D3(BJ)": 1.07}, "band_edges_from_the_vacuum_eV": {"r²SCAN+rVV10": {"highest_filled": -5.14, "lowest_empty": -4.41}, "HSE06-D3(BJ)": {"highest_filled": -5.23, "lowest_empty": -4.15}}, "dipole_e_Å": -0.1}, {"state": "the leaving gas", "is": "a molecule of H₂", "lengths_Å": {"H145–H146": 0.74}, "stiff_vibrations_per_cm": [4431], "bonded_neighbours_Å": {"H145": "H146 0.74", "H146": "H145 0.74"}, "loewdin_charges_e": {"H145": 0.04, "H146": 0.04, "mean of all atoms": 0.04}, "homo_lumo_gap_eV": {"r²SCAN+rVV10": 10.91, "HSE06-D3(BJ)": 11.49}}]}, "structures": {"about": "Positions in Å of the reacting groups and the atoms that hold them, with the vacuum along +z. The slab is periodic in its plane, so two bonded atoms may be printed a cell apart. The minima and saddles are r²SCAN+rVV10's.", "the path's start": "Ge11 8.81 7.97 15.38; Ge12 11.36 8.00 15.79; Ge15 8.73 11.99 15.26; Ge16 11.20 11.99 14.88; Ge23 8.12 5.95 14.15; Ge27 8.08 9.93 14.09; Ge31 8.06 14.01 14.05; H145 8.09 8.01 16.75; H146 8.40 12.04 16.76", "the saddle": "Ge11 8.87 8.19 15.27; Ge12 11.41 8.05 15.77; Ge15 8.69 11.77 15.37; Ge16 11.13 11.95 14.87; Ge23 8.09 6.00 14.27; Ge27 8.13 9.98 13.81; Ge31 8.03 13.91 14.20; H145 8.44 9.37 16.58; H146 8.46 10.43 16.60", "the path's end": "Ge11 8.98 7.99 14.92; Ge12 11.38 8.00 15.75; Ge15 8.62 11.99 15.74; Ge16 11.01 12.00 14.91; Ge23 8.09 5.86 14.12; Ge27 8.09 10.13 14.12; Ge31 8.09 13.87 14.13; H145 7.72 7.70 17.59; H146 7.72 8.44 17.51"}, "run_times": ["relaxations with the learned potential PET-MAD and D3(BJ) (146 atoms): 56 s on 8 vCPUs (AMD EPYC).", "r²SCAN+rVV10 relaxation in our DFT code, with the learned potential PET-MAD choosing the steps, 8 runs (144 to 148 atoms): 69 to 739 s each on 16 vCPUs (AMD EPYC, Intel Xeon).", "r²SCAN+rVV10 single point in our DFT code, with a search for lower electronic states, 10 runs (144 to 146 atoms): 188 to 664 s each on 16 vCPUs (AMD EPYC).", "search for the step's paths with the learned potential PET-MAD and D3(BJ) (146 atoms): 783 s on 16 vCPUs (AMD EPYC).", "r²SCAN+rVV10 search for saddles and their ends in our DFT code, with the learned potential PET-MAD choosing the steps (146 atoms): 2,439 s on 16 vCPUs (AMD EPYC).", "r²SCAN+rVV10 relaxation of a molecule in our DFT code, with the learned potential PET-MAD choosing the steps (2 atoms): 11 s on 8 vCPUs (AMD EPYC).", "r²SCAN+rVV10 single point of a molecule in our DFT code, with a search for lower electronic states (2 atoms): 19 s on 8 vCPUs (AMD EPYC).", "rev-vdW-DF2 single point of a molecule in our DFT code, with a search for lower electronic states (2 atoms): 14 s on 8 vCPUs (Intel Xeon).", "RPBE single point of a molecule in our DFT code, with a search for lower electronic states (2 atoms): 8 s on 8 vCPUs (Intel Xeon).", "HSE06-D3(BJ) single point of a molecule in our DFT code, with a search for lower electronic states (2 atoms): 14 s on 8 vCPUs (Intel Xeon).", "rev-vdW-DF2 single point in our DFT code, with a search for lower electronic states (146 atoms): 149 s on 16 vCPUs (AMD EPYC).", "RPBE single point in our DFT code, with a search for lower electronic states (146 atoms): 139 s on 16 vCPUs (AMD EPYC).", "HSE06-D3(BJ) single point in our DFT code, with a search for lower electronic states (146 atoms): 38 s on one H100.", "rev-vdW-DF2 single points on 3 structures in our DFT code, with a search for lower electronic states (146 atoms): 382 s on 16 vCPUs (AMD EPYC).", "RPBE single points on 3 structures in our DFT code, with a search for lower electronic states (146 atoms): 435 s on 16 vCPUs (AMD EPYC).", "HSE06-D3(BJ) single points on 3 structures in our DFT code, with a search for lower electronic states (146 atoms): 105 s on one H200.", "r²SCAN+rVV10 force constants by finite differences in our DFT code, 4 runs (144 to 146 atoms): 898 to 1,220 s each on 16 vCPUs (AMD EPYC).", "r²SCAN+rVV10 force constants by finite differences in our DFT code (2 atoms): 27 s on 8 vCPUs (AMD EPYC)."]}